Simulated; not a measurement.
{"formula": "Rb2LiPbCl5", "space_group": "Cmc2_1", "property": "Bader charges", "method": {"name": "r²SCAN+rVV10, with Bader's analysis of the density", "program": "our DFT code", "known_error": "In our tests on over 100 crystals, our DFT code's and VASP's mean charges of an element differed by 0.01 e in the median, and by about 0.3 e at most, in perchlorates, where our DFT code's match a calculation with all the electrons."}, "notes": ["Sites are numbered by element in the order of the structure's list, and are given only where an element's atoms differ by 0.05 e or more.", "A Bader charge is not an oxidation state: in a salt it's usually smaller, and in an alloy it also counts how the atoms share the space.", "Our own script averages the atoms' charges, and gives any maximum of the density on a bond between two like atoms of a non-metal or metalloid to those atoms.", "The values leave out spin–orbit coupling.", "The remaining notes are on the crystal's structure and ground state.", "Without spin–orbit coupling, the gap in r²SCAN+rVV10 of a halide of Tl or Pb is typically about 10% too narrow.", "With spin–orbit coupling a gap in r²SCAN+rVV10 is usually too narrow, so it needn't be nearer the real one than the gap without."], "structure": {"cell": {"a": 4.321, "b": 18.016, "c": 13.36}, "sites": [["Rb", "4a", 0, 0.1042, 0], ["Rb", "4a", 0, 0.1324, 0.3493], ["Li", "4a", 0, 0.4611, 0.264], ["Pb", "4a", 0, 0.1898, 0.6516], ["Cl", "4a", 0, 0.0251, 0.688], ["Cl", "4a", 0, 0.2887, 1.0088], ["Cl", "4a", 0, 0.3235, 0.3006], ["Cl", "4a", 0, 0.341, 0.6725], ["Cl", "4a", 0, 0.4878, 0.92]], "relaxed_in": "r²SCAN+rVV10", "starting_structure": "a calculated one from the Alexandria database"}, "values": {"mean_charges_e": {"Rb": 0.86, "Li": 0.9, "Pb": 1.31, "Cl": -0.79}, "charges_of_unlike_sites_e": {"Cl1": -0.84, "Cl2": -0.73, "Cl3": -0.76, "Cl4": -0.75, "Cl5": -0.86}, "mean_basin_volumes_Å3": {"Rb": 27.1, "Li": 3.7, "Pb": 24.9, "Cl": 35.4}}, "ground_state": {"method": "r²SCAN+rVV10", "program": "our DFT code", "energy_above_hull_meV_per_atom": 22, "magnetic_order": "none"}, "run_times": {"this_property": ["Our DFT code, r²SCAN+rVV10 single point with Bader charges (18 atoms, 80 k-points): 17 s on 16 vCPUs (Intel Xeon)."]}}